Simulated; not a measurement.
{"formula": "Cu11Al9", "space_group": "P2/m", "property": "relaxed structure and formation energy", "method": {"name": "r²SCAN", "program": "dft", "known_error": "On alloys and other crystals with few anions or none in our tests, it missed measured formation enthalpies by 0.05 eV per atom and volumes by 1.5% on average. Its competing phases and elements may have used any of our builds. Put on one zero, their energies agreed within 0.13 meV per atom in nine of ten, but about one magnetic run in fifty ended in another state."}, "notes": ["A learned potential took the relaxation's first steps, and DFT finished it. No distortion of lower symmetry was looked for, except any that an order of spins or orbitals brings, so the crystal may be unstable against one.", "The hull is built from a list of measured and predicted phases of these elements, in the same method. Most of those were relaxed by a learned potential and then loosely by DFT, which in a few left the potential's cell as it was.", "In our tests the cohesive energies of 22 transition metals missed by 0.4 eV per atom on average, and a compound carries its elements' errors in proportion.", "The states at the Fermi level are averaged over about 0.1 eV.", "A label such as Cu1 counts that element's sites, in the structure's order.", "The formation energy is relative to fcc Cu and fcc Al."], "structure": {"cell": {"a": 6.803, "b": 4.05, "c": 9.817, "beta": 89.89}, "sites": [["Cu", "1a", 0, 0, 0], ["Cu", "1c", 0, 0, 0.5], ["Cu", "1e", 0.5, 0.5, 0], ["Cu", "2m", 0.021, 0, 0.7575], ["Cu", "2m", 0.3382, 0, 0.609], ["Cu", "2n", 0.1623, 0.5, 0.8893], ["Cu", "2n", 0.4825, 0.5, 0.7438], ["Al", "1h", 0.5, 0.5, 0.5], ["Al", "2m", 0.3046, 0, 0.3407], ["Al", "2m", 0.3684, 0, 0.8832], ["Al", "2n", 0.1167, 0.5, 0.6235], ["Al", "2n", 0.1902, 0.5, 0.1478]], "relaxed_in": "r²SCAN", "before_relaxation": {"source": "a guess, made by putting other elements into another crystal's structure, and relaxing or resizing it with learned potentials", "space_group": "P2/m", "cell": {"a": 6.793, "b": 4.064, "c": 9.803, "beta": 90.15}, "sites": [["Cu", "1a", 0, 0, 0], ["Cu", "1c", 0, 0, 0.5], ["Cu", "1e", 0.5, 0.5, 0], ["Cu", "2m", 0.0222, 0, 0.7572], ["Cu", "2m", 0.3411, 0, 0.6079], ["Cu", "2n", 0.161, 0.5, 0.8903], ["Cu", "2n", 0.4801, 0.5, 0.7431], ["Al", "1h", 0.5, 0.5, 0.5], ["Al", "2m", 0.3043, 0, 0.3406], ["Al", "2m", 0.3696, 0, 0.883], ["Al", "2n", 0.115, 0.5, 0.6234], ["Al", "2n", 0.19, 0.5, 0.1486]]}}, "values": {"formation_energy_eV_per_atom": -0.23, "energy_above_hull_meV_per_atom": 5, "cohesive_energy_eV_per_atom": 3.99, "band_gap_eV": 0.0, "states_at_fermi_level_per_eV_per_atom": 0.21, "unenhanced_sommerfeld_coefficient_mJ_per_K2_per_mol_of_atoms": 0.5, "density_g_per_cm3": 5.78, "volume_Å3_per_atom": 13.52, "magnetic_order": "none", "dimensions_of_bonding": 3, "is_polar": false, "nearest_neighbours_Å": {"Cu–Cu": 2.38, "Cu–Al": 2.4}, "neighbours": {"Cu1": "6 Cu (2 at 2.38 and 4 at 2.55 Å) and 6 Al (2 at 2.75 and 4 at 2.81 Å)", "Cu2 and Cu3": "6 Al at 2.49 to 2.59 Å and 4 Cu at 2.52 to 2.54 Å", "Cu4": "5 Cu at 2.38 to 2.60 Å and 6 Al at 2.42 to 2.67 Å", "Cu5 and Cu7": "7 Al at 2.40 to 2.76 Å and 4 Cu at 2.52 to 2.61 Å", "Cu6": "5 Al at 2.43 to 2.63 Å and 6 Cu at 2.54 to 2.60 Å", "Al1": "6 Cu (2 at 2.40 and 4 at 2.54 Å) and 6 Al (2 at 2.87 and 4 at 2.88 Å)", "Al2": "6 Cu at 2.42 to 2.64 Å and 5 Al (4 at 2.88 and 1 at 3.12 Å)", "Al3": "9 Cu at 2.46 to 2.75 Å and 2 Al at 2.91 and 3.12 Å", "Al4": "8 Cu at 2.49 to 2.76 Å and 3 Al (1 at 2.87, 1 at 2.90 and 1 at 3.06 Å)", "Al5": "8 Cu at 2.43 to 2.81 Å and 3 Al (2 at 2.88 and 1 at 3.06 Å)"}, "lowest_mixture_of_other_formulas": [{"formula": "CuAl", "space_group": "C2/m", "share_of_atoms": 0.74, "formation_energy_eV_per_atom": -0.238, "structure_is_from": "the Materials Project"}, {"formula": "Cu9Al4", "space_group": "P-43m", "share_of_atoms": 0.26, "formation_energy_eV_per_atom": -0.23, "structure_is_from": "the Materials Project"}], "energy_above_that_mixture_meV_per_atom": 5}, "notes_on_the_results": {"notes": ["Another structure of this formula, one built by analogy with a form of Cu₁₁In₉, in space group C2/m, is level with the crystal, and has nearly the same volume.", "The relaxed crystal is itself among the listed phases, one built by analogy with a form of Cu₁₁In₉.", "No lower state came from starting with parallel spins."]}, "run_times": {"relaxation_and_ground_state": ["The learned potential PET-MAD, first guess at the structure, which DFT may not use (20 atoms): 13 s on 4 vCPUs (AMD EPYC).", "r²SCAN single point (20 atoms, 36 k-points, spin-polarised): 26 s on 4 vCPUs (AMD EPYC).", "r²SCAN single point, 4 runs (20 atoms): from 9 s (120 k-points, light settings) to 17 s (336 k-points) on 16 vCPUs (AMD EPYC), summing to 51 s.", "r²SCAN relaxation (20 atoms, 144 k-points, 5 steps): 19 s on 16 vCPUs (AMD EPYC).", "r²SCAN single point with band energies (20 atoms, 168 k-points, bands at 252 k-points): 23 s on 16 vCPUs (AMD EPYC).", "Together these used 27 vCPU-minutes."]}}